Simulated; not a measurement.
{"formula": "CuMoO4", "space_group": "P-1", "property": "lattice thermal conductivity", "of": {"temperature_K": 300}, "method": {"name": "the phonons' Boltzmann equation with three-phonon, four-phonon and isotope scattering but none by spins, and wave-like tunnelling between branches, on forces from r²SCAN", "program": "The DFT code, phono3py 4.13 and FourPhonon 1.3, with our own scripts for the force constants", "known_error": "In our test of r²SCAN near 300 K on 44 crystals that are bonded in three dimensions, it lay typically 13% above single crystals' measured values and 50% above polycrystals', and one in ten was off by a factor of 2. None of those was a metal or a magnet, or held hydrogen."}, "notes": ["The conductivity is a mean over directions, for the perfect lattice as it is at 0 K, whether or not that survives to this temperature.", "The force constants were fitted to the forces in 142 randomly displaced supercells, with Born charges found by perturbation theory with PBEsol+U, on the crystal as relaxed in that, with a U of 7 eV on Cu and 4.38 eV on Mo.", "The forces are those of the antiferromagnetic state that was calculated, at 0 K. Heat that the spins carry is left out, and so is their scattering of phonons. That scattering would lower the lattice's part, above all where the spins are disordered. In our test at 300 K, MnF₂, MnO and MnTe, and NiO and Fe₂O₃ with a U, came out at 0.7 to 1.4 times their measured conductivities, but Cr₂O₃ at 3.4 times.", "The strongest bonds set the cubic forces' share, which says little of a loosely held atom.", "The carriers' medians are weighted by the heat that each mode carries, and that of the free path needn't be the product of the other two. These medians follow whichever modes still carry the heat, so more scattering can raise them.", "The carriers' speed along a direction is only its part that way, and the figures that name no direction are of the mean.", "Branches are counted from the lowest at each wavevector.", "The phonons' mesh has 175 wavevectors, and a listed mode's share of the heat is that of all its equivalent wavevectors together. The modes nearest Γ also stand for the longer waves that the mesh misses, so their shares, and those of the lowest frequencies, depend on the mesh. The four-phonon rates are sampled at random, so the lifetime and share of a mode that is scattered mostly that way can be far off.", "Tunnelling between branches is in the conductivity, and is left out of the shares of the heat and of the medians.", "An element's sites are numbered in the order in which the structure lists them.", "The heat capacity and the diffusivity too are the vibrations' alone.", "Wavevectors q are in the reciprocal axes of the conventional cell.", "The remaining notes are on the crystal's structure and ground state.", "A real form can lie above another if it is made at high pressure or temperature. DFT can also misrank two forms, as r²SCAN puts rutile above anatase, and hcp Co above bcc.", "r²SCAN can choose the wrong magnetic order, or give one to a crystal that really has none."], "caution": "The crystal's structure or ground state is in some doubt; see the notes after the results.", "structure": {"cell": {"a": 6.279, "b": 8.024, "c": 9.734, "alpha": 103.87, "beta": 103.17, "gamma": 94.8}, "sites": [["Cu", "2i", 0.0722, 0.4723, 0.1669], ["Cu", "2i", 0.2171, 0.2353, 0.9349], ["Cu", "2i", 0.4049, 0.8044, 0.4949], ["Mo", "2i", 0.0833, 0.1211, 0.3893], ["Mo", "2i", 0.2859, 0.8773, 0.1493], ["Mo", "2i", 0.4334, 0.4603, 0.7249], ["O", "2i", 0.0044, 0.074, 0.7727], ["O", "2i", 0.0436, 0.2835, 0.3065], ["O", "2i", 0.0611, 0.7042, 0.0219], ["O", "2i", 0.1386, 0.8917, 0.5251], ["O", "2i", 0.1979, 0.4545, 0.7957], ["O", "2i", 0.2933, 0.024, 0.0496], ["O", "2i", 0.2912, 0.657, 0.3018], ["O", "2i", 0.3191, 0.2438, 0.5582], ["O", "2i", 0.3459, 0.412, 0.1147], ["O", "2i", 0.3748, 0.0314, 0.344], ["O", "2i", 0.3955, 0.6025, 0.6195], ["O", "2i", 0.4731, 0.2225, 0.8601]], "relaxed_in": "r²SCAN", "starting_structure": "a measured one from the Crystallography Open Database"}, "values": {"conductivity_W_per_m_K": 2.9, "conductivity_by_axis_W_per_m_K": {"a": 3.6, "b": 1.9, "c": 2.5}, "principal_conductivities_W_per_m_K": [1.2, 3.6, 3.8], "isotopically_pure_conductivity_W_per_m_K": 2.9, "conductivity_in_100_nm_grains_W_per_m_K": 2.2, "conductivity_by_axis_within_one_100_nm_grain_W_per_m_K": {"a": 2.8, "b": 1.5, "c": 1.8}, "frequency_below_which_heat_is_carried_in_100_nm_grains_cm-1": {"50%": 57, "90%": 265}, "percent_of_heat_by_the_lowest_three_branches_in_100_nm_grains": 66, "lattice_thermal_diffusivity_mm2_per_s": 1.2, "isochoric_heat_capacity_MJ_per_m3_K": 2.45, "heat_carriers": {"median_free_path_nm": 29, "median_speed_km_per_s": 2.7, "median_lifetime_ps": 9.8, "percent_of_heat_capacity_that_carries_half_the_heat": 0.48}, "heat_carriers_along_the_best_direction": {"median_speed_km_per_s": 2.2, "median_lifetime_ps": 9.9, "percent_of_heat_capacity_that_carries_half_the_heat": 0.34}, "heat_carriers_along_the_worst_direction": {"median_speed_km_per_s": 1.7, "median_lifetime_ps": 8.4, "percent_of_heat_capacity_that_carries_half_the_heat": 0.3}, "frequency_below_which_heat_is_carried_cm-1": {"50%": 50, "90%": 205}, "percent_of_heat_by_frequency_cm-1": {"0 to 50": 50, "50 to 100": 33, "100 to 150": 4, "150 to 200": 3, "200 to 250": 3, "250 to 300": 3, "300 to 350": 1, "over 350": 4}, "percent_of_heat_by_branch": {"1": 21, "2": 35, "3": 19, "4": 3, "5": 1, "6": 1, "7 to 108": 20}, "modes_that_carry_the_most_heat": [{"branch": 2, "at": "q = (1/7, 0, −1/5)", "equivalent_wavevectors": 2, "frequency_cm-1": 28, "speed_km_per_s": 3.3, "lifetime_ps": 54, "percent_of_heat": 4.6}, {"branch": 3, "at": "q = (0, 1/5, 0)", "equivalent_wavevectors": 2, "frequency_cm-1": 49, "speed_km_per_s": 6.6, "lifetime_ps": 9.9, "percent_of_heat": 3.9}, {"branch": 3, "at": "q = (0, 0, 1/5)", "equivalent_wavevectors": 2, "frequency_cm-1": 47, "speed_km_per_s": 6.9, "lifetime_ps": 11, "percent_of_heat": 3.9}, {"branch": 3, "at": "q = (1/7, 0, 0)", "equivalent_wavevectors": 2, "frequency_cm-1": 52, "speed_km_per_s": 6.3, "lifetime_ps": 10, "percent_of_heat": 3.3}, {"branch": 2, "at": "q = (1/7, −1/5, 0)", "equivalent_wavevectors": 2, "frequency_cm-1": 30, "speed_km_per_s": 3.2, "lifetime_ps": 40, "percent_of_heat": 3.2}, {"branch": 2, "at": "q = (1/7, 0, 0)", "equivalent_wavevectors": 2, "frequency_cm-1": 29, "speed_km_per_s": 3.8, "lifetime_ps": 26, "percent_of_heat": 3.0}, {"branch": 2, "at": "q = (0, 0, 1/5)", "equivalent_wavevectors": 2, "frequency_cm-1": 22, "speed_km_per_s": 3.2, "lifetime_ps": 37, "percent_of_heat": 2.8}, {"branch": 1, "at": "q = (1/7, 0, 0)", "equivalent_wavevectors": 2, "frequency_cm-1": 19, "speed_km_per_s": 2.5, "lifetime_ps": 47, "percent_of_heat": 2.3}], "heat_capacity_weighted_anharmonic_linewidth_percent_of_frequency": 2.8, "cubic_forces_at_classical_thermal_displacements_percent_of_harmonic": 16, "four_phonon_percent_of_heat_carrying_phonons_scattering": 16, "tunnelling_percent_of_conductivity": 20}, "ground_state": {"method": "r²SCAN", "program": "dft", "energy_above_hull_meV_per_atom": 16, "magnetic_order": "antiferromagnetic", "kind_of_order_is_decided_in_this_method": false}, "notes_on_the_results": {"notes": ["The direction of the lowest principal value lies 31° from b.", "The conductivity would be 19% higher without four-phonon scattering, and unchanged in the relaxation-time approximation.", "Our own correction for the longest sound waves, which phono3py's mesh samples poorly, gives 15% of the conductivity.", "The grains' walls are taken to scatter every phonon. The conductivity in grains includes 0.59 W/(m K) of tunnelling, which was calculated again with the walls' scattering added to the modes' widths. The values by axis within one grain include tunnelling.", "Tunnelling isn't calculated again for the mean values without four-phonon scattering and with one isotope of each element, but is held at 0.58 W/(m K).", "By the fitted force constants, the lowest optical mode at Γ is 61 cm⁻¹, with 42% of its kinetic energy on Mo (16% on Mo3 and 14% on Mo1), 38% on O and 21% on Cu; and the lowest mode of the waves that double the cell, at q = (0, 1/2, 1/2), is 35 cm⁻¹, with 44% of its kinetic energy on Mo (15% on Mo3 and 15% on Mo1), 28% on Cu and 28% on O. Under 40 cm⁻¹ the fit can be off by tens of cm⁻¹, and can hide a weak instability. A mode can be low because its atoms are heavy, so these shares needn't show which atom is held most loosely.", "A separate calculation of its harmonic spectrum, by frozen waves, found no imaginary mode at its own wavevectors.", "The remaining notes are on the crystal's structure and ground state.", "The crystal lies 16 meV per atom above another structure of this formula, a measured one (COD 1535336) in space group P-1 too but with its atoms arranged differently.", "The magnetic order is undecided, since the lowest states are too close to rank with confidence.", "The gap depends on the order: in r²SCAN and on the same k-points, another state, with a net moment of 0.3 μB per formula unit, has a gap that is 0.06 eV narrower.", "Without a U, the gap in r²SCAN of a compound with moments on an open d shell can be several times too narrow."]}, "run_times": {"this_property": ["Drawing of randomly displaced supercells: 10 s on 4 vCPUs (AMD EPYC).", "r²SCAN single point, 146 runs (spin-polarised): from 30 s (144 atoms, 4 k-points) to 3.6 min (180 atoms, 9 k-points) on 16 vCPUs, summing to 3.5 h.", "PBEsol+U single point, 3 runs (36 atoms, spin-polarised): from 23 s (24 k-points) to 89 s (96 k-points) on 16 vCPUs (AMD EPYC), summing to 2.3 min.", "PBEsol+U search for the lowest filling of the orbitals (36 atoms, 6 k-points, spin-polarised, light settings): 87 s on 4 vCPUs (AMD EPYC).", "PBEsol+U relaxation (36 atoms, 24 k-points, spin-polarised, 7 steps): 61 s on 16 vCPUs (AMD EPYC).", "PBEsol+U single point with band energies, 2 runs (36 atoms, 96 k-points, spin-polarised): 1.9 min (bands at 51 k-points) and 2.7 min (bands at 116 k-points) on 16 vCPUs (AMD EPYC).", "PBEsol+U DFPT permittivity and Born charges with their ground state (36 atoms, 45 k-points, further k-points of its own for the field's response, spin-polarised): 7.1 min on 16 vCPUs (AMD EPYC).", "phono3py and FourPhonon, phonon Boltzmann transport with three-phonon scattering and randomly sampled four-phonon processes, after a fit of force constants to given forces (36 atoms, 175 three-phonon q-points): 46 min on 32 vCPUs (AMD EPYC).", "Together these used 85 vCPU-hours."]}}